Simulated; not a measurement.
{"material": "amorphous La₂Si₂O₇", "defect": "N in place of O", "method": "These results are calculated by density functional theory, in the hybrid HSE06 unless a key names another functional. The film is modelled by 6 periodic cells, with no surface, which were chosen from 8 for a low energy, a wide gap and few dangling bonds. First the learned potential PET-MAD-S 1.6 quenched them from the melt at about 70 K/ps, with springs to keep hot anions from pairing. r²SCAN then aged each by keeping whichever of over 100 local disturbances lowered it, and r²SCAN+rVV10 relaxed it to zero stress. Plain r²SCAN then relaxed its atoms once more. Each site is a random O atom of a cell. The film only relaxes about the defect, and isn't melted or annealed with it, so an impurity that was there during growth may be bonded otherwise. Our plane-wave PAW DFT code relaxed each charge at fixed volume and spin, first in r²SCAN (500 eV) from distorted starts and from the neighbouring charges' structures, and then in HSE06 (450 eV) from the best of those, at Γ. Spin–orbit coupling and zero-point motion are left out. Charged cells have Kumagai and Oba's correction, and vertical levels that of Gake et al., both in our own code, with the film's dielectric constants from perturbation theory in r²SCAN, at Γ in one to three of its cells.", "known_error": "In our tests, mostly on vacancies, H and main-group guests in oxides and nitrides, a site's thermodynamic level in HSE06 moved by 0.05 eV in VASP at the same structures (root mean square), by 0.2 in a cell four times as large, and by 0.2 with 60% more starts, which moved a mean of six sites by 0.1. Most hardly moved, and a few by 1 eV or more. Those starts moved HSE06's vertical levels by 0.4 eV, and formation energies in both HSE06 and r²SCAN by 0.2, apart from two sites in Si₃N₄. Where we compared them, HSE06's gaps of such cells lay from about 1.5 eV under measured ones (SiO₂ and AlN) to about 1 over (Nb₂O₅), so whether a level near an edge is in a real film's gap isn't settled.", "check_against_measurements": "In HSE06, eleven vertical levels in amorphous oxides were 0.9 eV from measured absorption, photoemission and detrapping energies (root mean square), which misses our bar of 0.6, though an absorption also has the attraction that these leave out. The error in a change was 1.2 eV, against 2.1 for predicting none. HSE06's thermodynamic levels in two silicate glasses failed against redox potentials in melts: under 80% of pairs were in order, and changes were worse than predicting none. A melt compensates each charge and these cells don't, and the errors follow the defect's charge, by about 1 eV for each unit.", "definitions": "A level is the Fermi level at which two relaxed charges are equal in energy, whatever barrier lies between them. A vertical level keeps the atoms of its first charge, and has no attraction between electron and hole. Each method's edges are its own highest filled and lowest empty levels of the same cell with nothing added. They can be tail states, and they and the film's own traps can lie on the miscoordinated atoms that a fast quench leaves. U is the level at which a charge gains an electron less that at which it loses one. It is given only at sites where every carrier is on or beside the defect, so its mean needn't be the difference of the mean levels. A carrier counts as spread if under about half of it lies in a sphere of 15 atoms' volume. So small a cell can't hold a shallow, hydrogen-like state. A state with no unpaired electron is spin-restricted. Each method has its own state of each charge, which is the lowest that it found, except that one with a spread carrier has to be 0.7 eV lower to count, and one with a carrier trapped elsewhere 0.5 eV. Charges that weren't tried can be lower, as the film itself can trap further carriers. A bond is any contact within 0.45 Å of the covalent radii's sum that no third atom bridges at over 80°. Formation energies have the Fermi level at the method's own valence edge, and exchange atoms with N₂ molecules and O₂ molecules. They leave out what the glass itself gained, where undoing the defect shows a gain. An atom's spin or share is that in its Voronoi cell.", "charges_tried": ["+1", "0", "−1"], "site": "3 of 6", "place_angstrom": [2.95, 1.18, 2.58], "bonds_of_the_O_that_was_there_in_r2scan": "Si at 1.63, La at 2.52, La at 2.84, La at 2.85 Å", "the_host_cells_atoms_by_number_of_bonds_in_r2scan": {"La": {"6": 5, "7": 5, "8": 8, "9": 2}, "O": {"2": 6, "3": 41, "4": 23}, "Si": {"4": 20}}, "structure_before_relaxing_made_from_the_r2scan_host": {"lattice_angstrom": [[11.81, 0.289, 0.08], [0.31, 12.136, 0.123], [0.08, 0.119, 11.095]], "positions_angstrom": {"La1": [2.9, 0.61, 9.01], "La2": [9.07, 11.28, 7.89], "La3": [2.31, 6.81, 6.13], "La4": [4.66, 9.2, 4.37], "La5": [11.25, 7.56, 8.66], "La6": [0.6, 5.82, 1.47], "La7": [6.81, 10.69, 10.8], "La8": [9.57, 10.45, 2.65], "La9": [7.9, 5.48, 3.85], "La10": [0.97, 10.53, 6.26], "La11": [8.56, 6.99, 11.6], "La12": [9.14, 1.71, 4.58], "La13": [5.06, 5.18, 8.79], "La14": [9.19, 1.2, 11.03], "La15": [0.87, 11.96, 1.95], "La16": [0.75, 3.51, 7.18], "La17": [2.43, 9.13, 9.3], "La18": [5.68, 0.38, 2.59], "La19": [8.43, 3.97, 7.58], "La20": [3.41, 3.12, 1.04], "O21": [3.61, 7.03, 4.22], "O22": [7.1, 0.71, 9.63], "O23": [8.94, 7.86, 9.38], "O24": [3.94, 8.6, 0.26], "O25": [1.64, 11.87, 4.22], "O26": [6.65, 7.6, 4.76], "O27": [5.0, 1.09, 6.69], "O28": [6.82, 0.6, 4.6], "O29": [8.92, 9.14, 4.76], "O30": [3.34, 6.92, 8.65], "O31": [2.51, 10.79, 0.04], "O32": [4.67, 9.29, 6.69], "O33": [6.91, 8.97, 8.21], "O34": [2.03, 9.01, 4.79], "O35": [6.86, 9.89, 3.4], "O36": [3.17, 5.23, 2.19], "O37": [11.98, 10.16, 3.12], "O38": [2.94, 4.69, 10.07], "O39": [4.77, 1.83, 10.42], "O40": [10.56, 5.8, 10.9], "O41": [9.24, 3.58, 9.91], "O42": [4.37, 11.6, 4.32], "O43": [10.91, 11.25, 0.69], "O44": [5.34, 5.19, 3.84], "O45": [10.7, 5.78, 3.21], "O46": [1.29, 7.5, 2.7], "O47": [10.44, 9.49, 6.88], "O48": [10.03, 0.85, 8.82], "O49": [5.5, 2.84, 2.14], "O50": [9.65, 4.89, 5.37], "O51": [5.05, 7.22, 2.17], "O52": [1.03, 3.55, 1.19], "O53": [6.73, 11.1, 6.85], "O54": [10.39, 2.67, 6.82], "O55": [5.1, 10.7, 8.98], "O56": [7.32, 4.92, 1.54], "O57": [7.09, 2.51, 0.25], "O58": [8.72, 7.52, 6.82], "O59": [2.34, 10.97, 8.01], "O60": [1.3, 5.56, 8.09], "O61": [6.45, 3.23, 8.85], "O62": [10.83, 12.27, 6.54], "O63": [1.3, 6.91, 10.31], "O64": [0.58, 4.98, 5.29], "O65": [9.18, 10.7, 10.1], "O66": [11.88, 3.7, 9.9], "O67": [11.14, 1.9, 0.81], "O68": [4.91, 10.83, 1.3], "O69": [2.7, 1.45, 5.34], "O70": [0.65, 1.19, 7.76], "O71": [4.4, 5.44, 6.44], "O72": [7.17, 6.17, 8.38], "O73": [11.66, 9.65, 9.78], "O74": [9.96, 8.83, 0.77], "O75": [7.87, 11.76, 1.43], "O76": [10.86, 7.32, 5.41], "O77": [6.65, 8.42, 11.42], "O78": [1.23, 8.38, 7.42], "O79": [3.14, 2.72, 7.54], "O80": [4.57, 3.16, 5.2], "O81": [2.78, 9.71, 2.43], "O82": [7.78, 1.22, 6.79], "O83": [5.24, 6.3, 10.8], "O84": [10.06, 0.36, 3.17], "O85": [8.05, 2.83, 2.81], "O86": [6.83, 4.41, 5.77], "O87": [8.32, 7.65, 2.77], "O88": [1.84, 1.67, 10.84], "O89": [10.46, 5.19, 8.32], "Si90": [5.71, 10.0, 7.66], "Si91": [2.77, 0.45, 4.03], "Si92": [7.58, 8.55, 3.9], "Si93": [3.86, 2.16, 6.22], "Si94": [6.98, 3.34, 1.68], "Si95": [10.54, 10.11, 10.84], "Si96": [2.23, 5.96, 9.38], "Si97": [3.55, 10.04, 1.01], "Si98": [6.31, 2.08, 9.98], "Si99": [10.89, 1.29, 7.54], "Si100": [7.85, 7.6, 8.21], "Si101": [5.18, 7.51, 0.56], "Si102": [0.5, 2.51, 0.08], "Si103": [10.47, 4.58, 9.84], "Si104": [1.49, 8.96, 3.25], "Si105": [4.2, 6.11, 3.05], "Si106": [10.94, 5.74, 4.8], "Si107": [9.76, 8.39, 5.94], "Si108": [5.27, 4.61, 5.38], "Si109": [6.45, 0.54, 6.17], "N110": [2.95, 1.18, 2.58]}}, "gap_in_hse06_ev": 5.94, "gap_in_r2scan_ev": 4.68, "levels": [{"charges": "+1/0", "above_valence_edge_in_hse06_ev": 1.42, "below_conduction_edge_in_hse06_ev": 4.52, "above_valence_edge_in_r2scan_ev": 0.71}, {"charges": "0/−1", "above_valence_edge_in_hse06_ev": 2.52, "below_conduction_edge_in_hse06_ev": 3.42, "above_valence_edge_in_r2scan_ev": 1.7}], "vertical_levels": [{"from_charge": "+1", "to_charge": "0", "above_valence_edge_in_hse06_ev": 3.28, "below_conduction_edge_in_hse06_ev": 2.66}, {"from_charge": "0", "to_charge": "+1", "above_valence_edge_in_hse06_ev": 0.06, "below_conduction_edge_in_hse06_ev": 5.88}, {"from_charge": "0", "to_charge": "−1", "above_valence_edge_in_hse06_ev": 3.88, "below_conduction_edge_in_hse06_ev": 2.05}, {"from_charge": "−1", "to_charge": "0", "above_valence_edge_in_hse06_ev": 1.17, "below_conduction_edge_in_hse06_ev": 4.77}], "u_by_charge_in_hse06_ev": {"0": 1.1}, "states_in_hse06": [{"charge": "+1", "unpaired_electrons": 2, "carriers": "on or beside the defect", "lowest_of_the_charges_tried_at_fermi_levels": "below 1.42 eV", "formation_energy_in_hse06_ev": 3.92, "formation_energy_in_r2scan_ev": 4.6, "correction_included_in_hse06_ev": 0.15, "bonds_of_the_added_N": "Si at 1.80, La at 2.75, La at 3.20 Å", "atoms_with_most_spin": [{"atom": "N110", "spin": 1.79}], "unpaired_electrons_tried_in_either_method": [0, 2], "starts": {"HSE06": 1, "r²SCAN": 12}, "largest_force_ev_per_angstrom": 0.031, "relaxed_positions_of_atoms_that_moved_over_0.15_angstrom": {"La3": [2.01, 6.84, 5.86], "La9": [7.69, 5.45, 3.91], "La13": [5.05, 5.28, 8.63], "La15": [0.79, 11.9, 1.82], "La18": [5.86, 0.41, 2.51], "La20": [3.5, 3.45, 0.8], "O25": [1.64, 11.95, 4.05], "O27": [5.16, 1.17, 6.63], "O29": [8.99, 9.04, 4.68], "O32": [4.79, 9.51, 6.61], "O34": [2.04, 9.16, 4.8], "O36": [3.07, 5.38, 2.18], "O37": [12.03, 10.13, 2.95], "O38": [2.91, 4.64, 9.84], "O42": [4.38, 11.69, 4.06], "O44": [5.18, 5.17, 3.84], "O46": [1.17, 7.4, 3.09], "O50": [9.49, 4.85, 5.37], "O53": [6.88, 11.2, 6.87], "O55": [5.19, 10.82, 8.96], "O64": [0.45, 4.83, 5.33], "O69": [2.73, 1.17, 5.57], "O71": [4.07, 5.42, 6.37], "O77": [6.6, 8.28, 11.26], "O80": [4.32, 3.14, 5.16], "O81": [2.83, 9.52, 2.41], "O82": [7.9, 1.34, 6.71], "O83": [5.08, 6.12, 10.86], "O86": [6.55, 4.45, 5.89], "Si90": [5.81, 10.13, 7.64], "Si106": [10.83, 5.64, 4.84], "Si108": [5.02, 4.6, 5.38], "Si109": [6.59, 0.61, 6.12], "N110": [2.93, 1.66, 2.8]}}, {"charge": "0", "unpaired_electrons": 1, "carriers": "on or beside the defect", "lowest_of_the_charges_tried_at_fermi_levels": "above 1.42 eV and below 2.52 eV", "formation_energy_in_hse06_ev": 5.35, "formation_energy_in_r2scan_ev": 5.31, "bonds_of_the_added_N": "Si at 1.73, La at 2.61, La at 2.82, La at 2.86 Å", "atoms_with_most_spin": [{"atom": "N110", "spin": 0.89}], "unpaired_electrons_tried_in_either_method": [1], "starts": {"HSE06": 2, "r²SCAN": 11}, "largest_force_ev_per_angstrom": 0.014, "relaxed_positions_of_atoms_that_moved_over_0.15_angstrom": {"O88": [1.9, 1.75, 10.71]}}, {"charge": "−1", "unpaired_electrons": 0, "lowest_of_the_charges_tried_at_fermi_levels": "above 2.52 eV", "formation_energy_in_hse06_ev": 7.87, "formation_energy_in_r2scan_ev": 7.01, "correction_included_in_hse06_ev": 0.12, "bonds_of_the_added_N": "Si at 1.68, La at 2.38, La at 2.68, La at 2.69 Å", "unpaired_electrons_tried_in_either_method": [0], "starts": {"HSE06": 1, "r²SCAN": 6}, "largest_force_ev_per_angstrom": 0.013, "relaxed_positions_of_atoms_that_moved_over_0.15_angstrom": {"La20": [3.38, 2.99, 1.12]}}]}